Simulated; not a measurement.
{"material": "Ce(111) on Sr-ended SrHfO₃(101) (orthorhombic perovskite structure)", "family": "metal films on oxides and halides", "design": {"metal": "Ce(111)", "substrate": "SrHfO3(101):Sr"}, "interface": "Ce(111) on Sr-ended SrHfO₃(101) (orthorhombic perovskite structure)", "metal_structure": "fcc", "model": "A clean film on a clean face, at 0 K. It is strained to a common cell with at least six of its atoms to a layer, and never to a smaller one or a multiple of that, even where the two lattices match, so it usually meets the face at many different sites. The work of adhesion is the work to part them, or twice the metal's surface energy if that is less. The contact angle follows from it by the Young–Dupré equation.", "method": "r²SCAN+rVV10 with PAW at 450 eV, in the DFT code. The learned potential PET-MAD searched for the face's reconstruction and the film's placing, and DFT relaxed the lowest that it found, with the ceramic's lower half held and the film's outer layers rigid. There is no dipole correction. Each material's crystal and surface energy, and an insulator's band edges, were calculated once beforehand, and aren't among this design's timed runs.", "check_against_measurements": {"summary": "The work of adhesion was compared with published wetting, mostly read at second hand (Harding 1970, Ogino 1973, Li 1992, Gladkikh 2015, and others). Nearly all is of liquid drops, whose works were divided by 0.78, the median ratio of the liquids' measured tensions to the calculated surface energies. On 46 pairs, changes were 0.73 J/m² off, against 0.84 for predicting none, but changes of substrate alone were no better than predicting none, and Fe, Co and Ni on silica came out about 1 J/m² too low. So the least change is supported only for a change of metal. A single contact angle, fitted to all pairs, does better, at 0.60. Pairs that reacted in the laboratory were left out, though some are allowed here, such as Ti on MgO. The angle was not scored, and the height and the barrier are unchecked. Three pairs that were found later, on Y₂O₃ and BaTiO₃, were missed by 0.4 to 0.6 J/m², and leave those figures nearly as they are. Only 16 of the listed crystals were compared, so the rest are unchecked, as are films of Sb, Bi and compounds.", "properties": {"work of adhesion": {"bar": "missed, with an error in a change of 0.73 J/m² where at most 0.45 was allowed, and 73% of signs right where 80% were needed", "least_change_taken_as_resolved": "0.8 J/m²"}}, "failed": {"a work of adhesion's change between two substrates": "an error in a change of 0.68 J/m², against a bar of 0.45 and 0.60 for predicting no change"}}, "warnings": ["This face's ending names its highest atoms, or an ionic crystal's highest cation, which needn't make up its whole outer plane."], "caution": "Some of these results are doubtful; see the notes after them.", "work_of_adhesion_J_per_m2": 1.4, "work_to_part_J_per_m2": 1.4, "work_to_part_before_sides_relax_J_per_m2": 1.79, "work_to_part_by_PET_MAD_J_per_m2": 1.26, "given_back_as_sides_relax_J_per_m2": {"film": 0.32, "ceramic": 0.08}, "contact_angle_degrees": 92, "metal_surface_energy_J_per_m2": 1.44, "ceramic_surface_energy_mean_of_both_faces_J_per_m2": 1.5, "first_layer_above_highest_ceramic_atom_angstrom": 2.87, "first_layer_to_nearest_ceramic_atom": {"Ce–O": {"least_angstrom": 2.33, "mean_angstrom": 3.29, "film_atoms": 15, "film_atoms_near_the_least": 8, "near_means_within_angstrom": 0.35}, "Ce–Hf": {"least_angstrom": 4.37, "mean_angstrom": 5.21, "film_atoms": 15, "film_atoms_near_the_least": 8, "near_means_within_angstrom": 0.35}, "Ce–Sr": {"least_angstrom": 3.68, "mean_angstrom": 3.77, "film_atoms": 15, "film_atoms_near_the_least": 15, "near_means_within_angstrom": 0.35}}, "in_the_top_angstrom_of_a_cell_of_the_bare_face": "4 O and 4 Sr", "area_angstrom2": 132.8, "film_principal_strains": [-0.0035, -0.0391], "angle_as_laid_between_film_shortest_in_plane_bond_and_face_shortest_repeat_degrees": 0.0, "k_mesh": [2, 2, 1], "electron_barrier_with_HSE06_edges_eV": 1.4, "ceramic_HSE06_gap_on_its_mesh_eV": 5.88, "barrier_range_over_the_middle_atoms_eV": 0.37, "barrier_definition": "The bulk's HSE06 conduction edge, lined up on the electrostatic potential at the slab's middle atoms, less the slab's r²SCAN+rVV10 Fermi level. The range is the span of those atoms' line-ups. That span is between single sites of a thin, relaxed slab, and isn't the mean's error. In 173 test designs the innermost atoms alone moved the mean by at most about 0.25 eV.", "bulk_HSE06_and_r2SCAN_edges_seconds_on_16_CPUs": 79, "crystals": ["SrHfO₃ is indexed in Pnma, with a = 5.781 Å, b = 8.139 Å, c = 5.754 Å, as DFT relaxed it. It started from the Materials Project's entry mp-3378, which PET-MAD relaxed first."], "structure_relaxed_by_PET_MAD": {"cell_angstrom": [[-8.156, 8.139, 0.0], [-8.156, -8.139, 0.0], [0.0, 0.0, 33.043]], "elements": ["O", "O", "O", "O", "O", "O", "O", "O", "Hf", "Hf", "Hf", "Hf", "Hf", "Hf", "Hf", "Hf", "O", "O", "O", "O", "O", "O", "O", "O", "Sr", "Sr", "Sr", "Sr", "O", "O", "O", "O", "O", "O", "O", "O", "Sr", "Sr", "Sr", "Sr", "O", "O", "O", "O", "O", "O", "O", "O", "Hf", "Hf", "Hf", "Hf", "Hf", "Hf", "Hf", "Hf", "O", "O", "O", "O", "O", "O", "O", "O", "Sr", "Sr", "Sr", "Sr", "O", "O", "O", "O", "O", "O", "O", "O", "Sr", "Sr", "Sr", "Sr", "O", "O", "O", "O", "O", "O", "O", "O", "Hf", "Hf", "Hf", "Hf", "Hf", "Hf", "Hf", "Hf", "O", "O", "O", "O", "O", "O", "O", "O", "Sr", "Sr", "Sr", "Sr", "O", "O", "O", "O", "O", "O", "O", "O", "Sr", "Sr", "Sr", "Sr", "Ce", "Ce", "Ce", "Ce", "Ce", "Ce", "Ce", "Ce", "Ce", "Ce", "Ce", "Ce", "Ce", "Ce", "Ce", "Ce", "Ce", "Ce", "Ce", "Ce", "Ce", "Ce", "Ce", "Ce", "Ce", "Ce", "Ce", "Ce", "Ce", "Ce", "Ce", "Ce", "Ce", "Ce", "Ce", "Ce", "Ce", "Ce", "Ce", "Ce", "Ce", "Ce", "Ce", "Ce", "Ce", "Ce", "Ce", "Ce", "Ce", "Ce", "Ce", "Ce", "Ce", "Ce", "Ce", "Ce", "Ce", "Ce", "Ce", "Ce"], "positions_angstrom": [[-6.122, 2.038, 5.5], [-6.122, -6.101, 5.5], [-12.189, -4.011, 5.71], [-4.033, -4.011, 5.71], [-12.189, -0.052, 5.711], [-4.033, -0.052, 5.711], [-10.022, -2.032, 5.634], [-10.022, 6.107, 5.634], [-6.05, 0.064, 5.914], [-14.206, 0.064, 5.914], [-2.015, -0.028, 5.94], [-10.172, -0.028, 5.94], [-10.172, -4.036, 5.939], [-10.172, 4.103, 5.939], [-6.05, 4.012, 5.914], [-6.05, -4.127, 5.914], [-10.167, -6.102, 6.118], [-10.167, 2.037, 6.118], [-8.111, 0.047, 6.132], [-8.111, -8.092, 6.132], [-8.111, 4.029, 6.132], [-8.111, -4.111, 6.132], [-6.13, 6.108, 6.062], [-6.13, -2.032, 6.062], [-12.262, -2.033, 7.646], [-4.105, -2.033, 7.646], [-8.143, -2.033, 7.68], [-8.143, 6.106, 7.68], [-5.843, 3.756, 7.849], [-5.843, -4.383, 7.849], [-5.844, 0.319, 7.849], [-14.0, 0.319, 7.849], [-10.41, -0.288, 7.866], [-2.254, -0.288, 7.866], [-10.411, -3.78, 7.866], [-10.411, 4.36, 7.866], [-8.049, 2.038, 7.774], [-8.049, -6.101, 7.774], [-3.907, 2.037, 7.86], [-12.064, 2.037, 7.86], [-9.921, -6.104, 9.518], [-9.921, 2.035, 9.518], [-8.105, 4.385, 9.659], [-8.105, -3.754, 9.659], [-8.106, 7.824, 9.66], [-8.106, -0.316, 9.66], [-13.878, -2.034, 9.631], [-5.722, -2.034, 9.631], [-1.977, 0.008, 9.923], [-10.134, 0.008, 9.923], [-6.075, 0.005, 9.916], [-14.231, 0.005, 9.916], [-6.074, 4.066, 9.916], [-6.074, -4.074, 9.916], [-10.134, -4.076, 9.923], [-10.134, 4.063, 9.923], [-6.416, 2.035, 10.115], [-6.416, -6.104, 10.115], [-4.029, 0.302, 10.154], [-12.185, 0.302, 10.154], [-4.029, 3.768, 10.154], [-12.185, 3.768, 10.154], [-10.372, -2.035, 10.237], [-2.215, -2.035, 10.237], [-8.167, -2.026, 11.772], [-8.176, 6.102, 11.78], [-12.296, -2.031, 11.82], [-4.141, -2.042, 11.823], [-9.931, -4.398, 11.967], [-9.924, 3.765, 11.971], [-1.759, 0.297, 11.98], [-9.9, 0.3, 11.967], [-14.428, -0.293, 11.971], [-6.257, -0.284, 11.978], [-6.259, 4.362, 11.968], [-6.253, -3.771, 11.971], [-3.917, 2.035, 11.96], [-12.067, 2.035, 11.959], [-8.029, 2.031, 12.019], [-8.034, -6.104, 12.012], [-5.745, 2.035, 13.784], [-13.908, 2.032, 13.739], [-12.155, -3.767, 13.869], [-3.994, -3.78, 13.902], [-12.154, -0.31, 13.859], [-3.985, -0.342, 13.844], [-9.771, -2.041, 13.782], [-9.77, 6.094, 13.826], [-6.03, -0.022, 14.032], [-14.215, -0.009, 14.012], [-6.053, 4.094, 14.01], [-6.062, -4.059, 14.02], [-1.972, -0.005, 14.022], [-10.114, -0.005, 14.015], [-10.121, -4.064, 14.009], [-10.115, 4.05, 14.019], [-2.255, 2.025, 14.279], [-10.41, 2.022, 14.227], [-8.06, 0.272, 14.204], [-8.082, -7.85, 14.189], [-8.072, 3.759, 14.152], [-8.082, -4.379, 14.151], [-6.27, 6.111, 14.34], [-6.25, -2.042, 14.364], [-12.179, -2.015, 15.851], [-4.008, -2.076, 15.867], [-8.219, -2.013, 15.874], [-8.229, 6.08, 15.852], [-5.945, 3.854, 16.092], [-5.949, -4.363, 16.092], [-5.82, 0.245, 16.107], [-14.062, 0.266, 16.099], [-10.209, -0.27, 16.089], [-2.034, -0.292, 16.137], [-10.198, -3.816, 16.093], [-10.149, 4.248, 16.121], [-8.019, 2.038, 15.932], [-8.117, -6.093, 15.924], [-4.081, 2.116, 15.946], [-12.235, 2.042, 15.899], [-7.965, 2.455, 19.661], [-5.863, -0.045, 18.448], [-10.143, 8.004, 18.505], [-6.137, 4.082, 18.438], [-10.173, -0.12, 18.493], [-7.895, -1.333, 19.698], [-4.628, -2.206, 19.724], [-10.033, 3.966, 18.533], [-12.321, -1.382, 19.629], [-10.129, -3.96, 18.501], [-6.053, -4.2, 18.445], [-12.304, 2.444, 19.691], [-4.077, 2.922, 19.742], [-8.854, -6.133, 19.677], [-14.215, 0.072, 18.411], [-7.472, 3.378, 22.145], [-4.955, 1.147, 22.081], [-1.961, -0.317, 21.314], [-7.675, 6.292, 21.285], [-10.136, 1.237, 21.986], [-7.623, -0.056, 22.078], [-4.684, -1.68, 22.478], [-10.163, 4.87, 21.802], [-12.719, -0.136, 22.02], [-10.155, -2.042, 22.102], [-7.444, -3.642, 21.854], [-12.95, 3.113, 22.271], [-12.844, -3.712, 21.942], [-9.96, -5.052, 22.273], [-7.212, -6.826, 21.94], [-8.386, 4.694, 24.875], [-5.668, 3.066, 24.875], [-2.949, 1.438, 24.875], [-0.23, -0.19, 24.875], [-11.105, 3.066, 24.875], [-8.386, 1.438, 24.875], [-5.668, -0.19, 24.875], [-2.949, -1.818, 24.875], [-13.824, 1.438, 24.875], [-11.105, -0.19, 24.875], [-8.386, -1.818, 24.875], [-5.668, -3.445, 24.875], [-13.824, -1.818, 24.875], [-11.105, -3.445, 24.875], [-8.386, -5.073, 24.875], [-6.574, 1.438, 27.543], [-3.855, -0.19, 27.543], [-9.293, 6.322, 27.543], [-6.574, 4.694, 27.543], [-9.293, -0.19, 27.543], [-6.574, -1.818, 27.543], [-3.855, -3.445, 27.543], [-9.293, 3.066, 27.543], [-12.012, -1.818, 27.543], [-9.293, -3.445, 27.543], [-6.574, -5.073, 27.543], [-12.012, 1.438, 27.543], [-3.855, 3.066, 27.543], [-9.293, -6.701, 27.543], [-14.73, -0.19, 27.543]]}, "structure_relaxed_by_DFT": {"cell_angstrom": [[-8.156, 8.139, 0.0], [-8.156, -8.139, 0.0], [0.0, 0.0, 33.043]], "elements": ["O", "O", "O", "O", "O", "O", "O", "O", "Hf", "Hf", "Hf", "Hf", "Hf", "Hf", "Hf", "Hf", "O", "O", "O", "O", "O", "O", "O", "O", "Sr", "Sr", "Sr", "Sr", "O", "O", "O", "O", "O", "O", "O", "O", "Sr", "Sr", "Sr", "Sr", "O", "O", "O", "O", "O", "O", "O", "O", "Hf", "Hf", "Hf", "Hf", "Hf", "Hf", "Hf", "Hf", "O", "O", "O", "O", "O", "O", "O", "O", "Sr", "Sr", "Sr", "Sr", "O", "O", "O", "O", "O", "O", "O", "O", "Sr", "Sr", "Sr", "Sr", "O", "O", "O", "O", "O", "O", "O", "O", "Hf", "Hf", "Hf", "Hf", "Hf", "Hf", "Hf", "Hf", "O", "O", "O", "O", "O", "O", "O", "O", "Sr", "Sr", "Sr", "Sr", "O", "O", "O", "O", "O", "O", "O", "O", "Sr", "Sr", "Sr", "Sr", "Ce", "Ce", "Ce", "Ce", "Ce", "Ce", "Ce", "Ce", "Ce", "Ce", "Ce", "Ce", "Ce", "Ce", "Ce", "Ce", "Ce", "Ce", "Ce", "Ce", "Ce", "Ce", "Ce", "Ce", "Ce", "Ce", "Ce", "Ce", "Ce", "Ce", "Ce", "Ce", "Ce", "Ce", "Ce", "Ce", "Ce", "Ce", "Ce", "Ce", "Ce", "Ce", "Ce", "Ce", "Ce", "Ce", "Ce", "Ce", "Ce", "Ce", "Ce", "Ce", "Ce", "Ce", "Ce", "Ce", "Ce", "Ce", "Ce", "Ce"], "positions_angstrom": [[-6.122, 2.038, 5.5], [-6.122, -6.101, 5.5], [-12.189, -4.011, 5.71], [-4.033, -4.011, 5.71], [-12.189, -0.052, 5.711], [-4.033, -0.052, 5.711], [-10.022, -2.032, 5.634], [-10.022, 6.107, 5.634], [-6.05, 0.064, 5.914], [-14.206, 0.064, 5.914], [-2.015, -0.028, 5.94], [-10.172, -0.028, 5.94], [-10.172, -4.036, 5.939], [-10.172, 4.103, 5.939], [-6.05, 4.012, 5.914], [-6.05, -4.127, 5.914], [-10.167, -6.102, 6.118], [-10.167, 2.037, 6.118], [-8.111, 0.047, 6.132], [-8.111, -8.092, 6.132], [-8.111, 4.029, 6.132], [-8.111, -4.111, 6.132], [-6.13, 6.108, 6.062], [-6.13, -2.032, 6.062], [-12.262, -2.033, 7.646], [-4.105, -2.033, 7.646], [-8.143, -2.033, 7.68], [-8.143, 6.106, 7.68], [-5.843, 3.756, 7.849], [-5.843, -4.383, 7.849], [-5.844, 0.319, 7.849], [-14.0, 0.319, 7.849], [-10.41, -0.288, 7.866], [-2.254, -0.288, 7.866], [-10.411, -3.78, 7.866], [-10.411, 4.36, 7.866], [-8.049, 2.038, 7.774], [-8.049, -6.101, 7.774], [-3.907, 2.037, 7.86], [-12.064, 2.037, 7.86], [-9.921, -6.104, 9.518], [-9.921, 2.035, 9.518], [-8.105, 4.385, 9.659], [-8.105, -3.754, 9.659], [-8.106, 7.824, 9.66], [-8.106, -0.316, 9.66], [-13.878, -2.034, 9.631], [-5.722, -2.034, 9.631], [-1.977, 0.008, 9.923], [-10.134, 0.008, 9.923], [-6.075, 0.005, 9.916], [-14.231, 0.005, 9.916], [-6.074, 4.066, 9.916], [-6.074, -4.074, 9.916], [-10.134, -4.076, 9.923], [-10.134, 4.063, 9.923], [-6.416, 2.035, 10.115], [-6.416, -6.104, 10.115], [-4.029, 0.302, 10.154], [-12.185, 0.302, 10.154], [-4.029, 3.768, 10.154], [-12.185, 3.768, 10.154], [-10.372, -2.035, 10.237], [-2.215, -2.035, 10.237], [-8.165, -2.027, 11.79], [-8.182, 6.103, 11.806], [-12.298, -2.033, 11.837], [-4.141, -2.041, 11.84], [-9.926, -4.41, 11.937], [-9.904, 3.761, 11.946], [-1.767, 0.3, 11.952], [-9.894, 0.309, 11.941], [-14.434, -0.312, 11.933], [-6.271, -0.287, 11.953], [-6.29, 4.368, 11.938], [-6.275, -3.754, 11.937], [-3.906, 2.026, 11.986], [-12.06, 2.034, 11.98], [-8.022, 2.027, 12.044], [-8.039, -6.112, 12.027], [-5.793, 2.036, 13.718], [-13.957, 2.026, 13.675], [-12.175, -3.792, 13.792], [-4.007, -3.809, 13.797], [-12.176, -0.287, 13.81], [-3.993, -0.316, 13.783], [-9.827, -2.042, 13.706], [-9.805, 6.088, 13.79], [-6.026, -0.016, 14.023], [-14.237, -0.021, 13.984], [-6.068, 4.085, 13.989], [-6.063, -4.066, 13.994], [-1.974, -0.011, 14.018], [-10.126, -0.012, 13.998], [-10.134, -4.066, 13.987], [-10.128, 4.042, 14.011], [-2.269, 2.028, 14.232], [-10.432, 2.014, 14.178], [-8.07, 0.244, 14.186], [-8.097, -7.836, 14.096], [-8.089, 3.752, 14.151], [-8.094, -4.346, 14.114], [-6.318, 6.104, 14.265], [-6.242, -2.04, 14.324], [-12.192, -2.044, 15.823], [-4.001, -2.087, 15.828], [-8.234, -2.043, 15.831], [-8.241, 6.022, 15.867], [-5.928, 3.897, 16.054], [-5.944, -4.383, 16.032], [-5.793, 0.308, 16.068], [-14.14, 0.248, 16.053], [-10.252, -0.301, 16.039], [-2.01, -0.288, 16.105], [-10.24, -3.788, 16.041], [-10.231, 4.285, 16.081], [-7.957, 2.011, 15.946], [-8.081, -6.107, 15.884], [-4.048, 2.16, 15.954], [-12.263, 1.99, 15.857], [-8.022, 2.535, 19.597], [-5.805, -0.053, 18.396], [-10.093, 8.035, 18.476], [-6.102, 4.103, 18.426], [-10.176, -0.155, 18.406], [-7.944, -1.222, 19.669], [-4.586, -2.176, 19.632], [-10.202, 3.816, 18.468], [-12.354, -1.385, 19.605], [-10.095, -3.97, 18.472], [-6.012, -4.196, 18.381], [-12.32, 2.341, 19.542], [-4.047, 2.978, 19.725], [-8.662, -6.087, 19.519], [-14.269, -0.054, 18.356], [-7.527, 3.42, 22.082], [-4.963, 1.33, 21.849], [-2.308, -0.189, 21.272], [-7.631, 6.285, 21.131], [-10.233, 1.381, 22.013], [-7.647, 0.058, 22.023], [-4.855, -1.763, 22.261], [-10.286, 4.983, 21.922], [-13.068, -0.202, 21.979], [-10.181, -2.122, 22.031], [-7.732, -3.467, 21.845], [-13.0, 3.141, 22.025], [-13.095, -3.427, 22.134], [-10.215, -5.25, 22.2], [-7.467, -6.623, 21.955], [-8.387, 4.723, 24.711], [-5.668, 3.095, 24.711], [-2.949, 1.468, 24.711], [-0.23, -0.16, 24.711], [-11.105, 3.095, 24.711], [-8.387, 1.468, 24.711], [-5.668, -0.16, 24.711], [-2.949, -1.788, 24.711], [-13.824, 1.468, 24.711], [-11.105, -0.16, 24.711], [-8.387, -1.788, 24.711], [-5.668, -3.416, 24.711], [-13.824, -1.788, 24.711], [-11.105, -3.416, 24.711], [-8.387, -5.044, 24.711], [-6.574, 1.468, 27.379], [-3.855, -0.16, 27.379], [-9.293, 6.351, 27.379], [-6.574, 4.723, 27.379], [-9.293, -0.16, 27.379], [-6.574, -1.788, 27.379], [-3.855, -3.416, 27.379], [-9.293, 3.095, 27.379], [-12.012, -1.788, 27.379], [-9.293, -3.416, 27.379], [-6.574, -5.044, 27.379], [-12.012, 1.468, 27.379], [-3.855, 3.095, 27.379], [-9.293, -6.672, 27.379], [-14.73, -0.16, 27.379]]}, "notes_on_the_results": {"warnings": ["The first layer's atoms have moved sideways against one another by 1.0 Å in rms, so that layer has turned or rearranged under the rest of the film, and the results are for that structure. In PET-MAD this placing takes 1.26 J/m² to part, against a median of 1.19 for all 16.", "Relaxed from where they part, the two sides would give 1.55 J/m². The work to part is less, since a side lies lower when it's relaxed as it was first made."]}, "run_times": ["search of a film's placings with PET-MAD (180 atoms): 321 s on 16 vCPUs (AMD EPYC).", "r²SCAN+rVV10 relaxation of a slab, 11 runs (60 to 180 atoms): 1,585 to 7,453 s each on 16 vCPUs (AMD EPYC, Intel Xeon).", "r²SCAN+rVV10 relaxation of a slab, 2 runs (120 atoms): 60 to 1,459 s each on 16 vCPUs (AMD EPYC, Intel Xeon).", "r²SCAN+rVV10 levels of a slab (180 atoms): 8,158 s on 16 vCPUs (Intel Xeon)."]}